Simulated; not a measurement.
{"formula": "Ba2Pd6AlB", "space_group": "R-3m", "property": "relaxed structure and formation energy", "method": {"name": "r²SCAN", "program": "dft", "known_error": "On alloys and other crystals with few anions or none in our tests, it missed measured formation enthalpies by 0.05 eV per atom and volumes by 1.5% on average. Its competing phases and elements may have used any of our builds. Put on one zero, their energies agreed within 0.13 meV per atom in nine of ten, but about one magnetic run in fifty ended in another state."}, "notes": ["A learned potential took the relaxation's first steps, and DFT finished it. No distortion of lower symmetry was looked for, except any that an order of spins or orbitals brings, so the crystal may be unstable against one.", "The hull is built from a list of measured and predicted phases of these elements, in the same method. Most of those were relaxed by a learned potential and then loosely by DFT, which in a few left the potential's cell as it was.", "In our tests the cohesive energies of 22 transition metals missed by 0.4 eV per atom on average, and a compound carries its elements' errors in proportion.", "The states at the Fermi level are averaged over about 0.1 eV.", "Our list of phases has no other structure of this formula, so none was compared."], "structure": {"cell": {"a": 6.033, "c": 18.635}, "sites": [["Ba", "6c", 0, 0, 0.2783], ["Pd", "18h", 0.1545, 0.8455, 0.1095], ["Al", "3a", 0, 0, 0], ["B", "3b", 0, 0, 0.5]], "relaxed_in": "r²SCAN", "before_relaxation": {"source": "a calculated one from the Alexandria database", "space_group": "R-3m", "cell": {"a": 6.08, "c": 18.832}, "sites": [["Ba", "6c", 0, 0, 0.2791], ["Pd", "18h", 0.1554, 0.8446, 0.1091], ["Al", "3a", 0, 0, 0], ["B", "3b", 0, 0, 0.5]]}}, "values": {"formation_energy_eV_per_atom": -0.588, "energy_above_hull_meV_per_atom": 89, "cohesive_energy_eV_per_atom": 4.43, "band_gap_eV": 0.0, "states_at_fermi_level_per_eV_per_atom": 0.42, "unenhanced_sommerfeld_coefficient_mJ_per_K2_per_mol_of_atoms": 0.98, "density_g_per_cm3": 8.06, "volume_Å3_per_atom": 19.58, "magnetic_order": "none", "dimensions_of_bonding": 3, "is_polar": false, "nearest_neighbours_Å": {"Pd–B": 2.15, "Pd–Al": 2.6, "Ba–Pd": 3.19}, "neighbours": {"Ba": "12 Pd (6 at 3.19, 3 at 3.54 and 3 at 3.59 Å), 3 Al at 3.63 Å, 3 Ba at 4.04 Å and 4 B (3 at 4.06 and 1 at 4.13 Å)", "Pd": "1 B at 2.15 Å, 1 Al at 2.60 Å, 4 Pd (2 at 2.80 and 2 at 2.83 Å) and 4 Ba (2 at 3.19, 1 at 3.54 and 1 at 3.59 Å) [2 more Pd at 3.24 Å]", "Al": "6 Pd at 2.60 Å and 6 Ba at 3.63 Å [icosahedron]", "B": "6 Pd at 2.15 Å [BPd₆ octahedron, angles 82 to 98°]"}, "lowest_mixture_of_other_formulas": [{"formula": "BaPd2", "space_group": "Fd-3m", "share_of_atoms": 0.514, "formation_energy_eV_per_atom": -0.648, "structure_is_from": "the Materials Project"}, {"formula": "Pd2Al", "space_group": "Pnma", "share_of_atoms": 0.3, "formation_energy_eV_per_atom": -0.828, "structure_is_from": "the Materials Project"}, {"formula": "BaB6", "space_group": "Pm-3m", "share_of_atoms": 0.1, "formation_energy_eV_per_atom": -0.503, "structure_is_from": "the Materials Project"}, {"formula": "BaPd4B", "space_group": "Pnma", "share_of_atoms": 0.086, "formation_energy_eV_per_atom": -0.524, "structure_is_from": "the Materials Project"}], "energy_above_that_mixture_meV_per_atom": 89}, "notes_on_the_results": {"notes": ["The formation energy is relative to bcc Ba, fcc Pd (ferromagnetic in r²SCAN, unlike the real metal; the moments lower that metal by about 10 meV per Pd atom), fcc Al and α-rhombohedral B.", "No lower state came from starting with parallel spins."]}, "run_times": {"relaxation_and_ground_state": ["The learned potential PET-MAD, first guess at the structure, which DFT may not use (10 atoms): 16 s on 4 vCPUs (AMD EPYC).", "r²SCAN single point, 5 runs (10 atoms): from 17 s (4×4×4 k-mesh, spin-polarised) to 36 s (448 k-points) on 4 vCPUs (Intel Xeon), summing to 2.1 min.", "r²SCAN relaxation (10 atoms, 200 k-points, 5 steps): 19 s on 16 vCPUs (Intel Xeon).", "r²SCAN single point with band energies (10 atoms, 245 k-points, bands at 162 k-points): 11 s on 16 vCPUs (AMD EPYC).", "Together these used 18 vCPU-minutes."]}}